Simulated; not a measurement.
{"material": "amorphous Al₄₈Zr₃₁La₂₁ oxynitride with 13% N", "nominal_atomic_percent": {"Al": 18.79, "La": 8.22, "N": 7.91, "O": 52.94, "Zr": 12.14}, "how_its_cells_were_made": "The learned potential PET-MAD-S 1.6 cooled 6 melts of about 101 atoms (starting temperature 3800 to 4300 K) at 84 to 94 K/ps, with its pressure corrected to DFT's, to 45% of their starting temperature, and then to 300 K in a few ps. VASP, in r²SCAN+rVV10 without spin, then relaxed each glass's atoms and volume at 0 K. Springs kept the hot anions from pairing. So fast a quench leaves more disorder than a real glass has, and the composition may really crystallise or unmix.", "cell": "Number 4 of 6. One cell's values scatter about the glass's.", "atoms_in_the_cell": {"Al": 18, "La": 8, "N": 8, "O": 53, "Zr": 13}, "structure": {"method": "A learned potential's quench, last relaxed in r²SCAN+rVV10 by our DFT code.", "cubic_cell_side_angstrom": 10.806, "positions_angstrom": {"Al": [[6.65, 10.17, 3.84], [6.38, 5.7, 9.69], [0.49, 0.12, 4.72], [10.0, 5.45, 10.54], [7.41, 5.51, 1.34], [6.72, 8.75, 8.91], [8.63, 10.63, 10.46], [9.9, 8.53, 9.47], [8.61, 6.62, 7.98], [3.12, 9.67, 3.47], [5.13, 1.73, 2.89], [2.59, 3.54, 3.24], [5.65, 4.63, 3.71], [3.17, 1.48, 5.29], [10.1, 6.25, 5.37], [1.27, 8.49, 5.72], [3.52, 4.16, 8.65], [4.19, 7.03, 9.2]], "La": [[4.5, 9.09, 6.31], [5.18, 0.75, 9.21], [5.69, 8.69, 1.26], [9.97, 8.73, 2.41], [0.45, 3.06, 6.65], [8.56, 10.66, 6.78], [8.23, 2.79, 4.66], [3.14, 5.85, 5.59]], "N": [[1.68, 4.63, 8.42], [0.77, 6.79, 6.3], [3.3, 2.77, 9.97], [6.87, 0.95, 2.98], [10.09, 6.65, 9.15], [5.17, 1.52, 0.79], [4.61, 5.23, 9.7], [6.95, 4.08, 0.18]], "O": [[3.93, 4.66, 3.86], [7.38, 8.7, 2.96], [8.38, 8.37, 8.34], [3.16, 4.36, 1.54], [9.0, 3.18, 2.35], [0.85, 1.9, 8.69], [4.87, 9.8, 3.8], [2.61, 10.74, 9.88], [10.65, 9.29, 5.04], [0.83, 3.28, 2.8], [8.56, 6.62, 6.21], [7.8, 1.44, 10.01], [6.95, 9.83, 10.29], [10.09, 1.42, 4.38], [4.08, 4.1, 6.99], [9.5, 6.77, 3.78], [2.2, 2.95, 5.02], [0.48, 10.64, 2.84], [6.72, 6.77, 0.32], [3.75, 7.53, 1.63], [7.04, 1.33, 6.02], [9.84, 3.8, 9.88], [6.81, 5.82, 3.02], [3.37, 7.14, 7.61], [7.7, 5.24, 8.57], [1.07, 7.94, 1.31], [5.83, 3.38, 2.48], [0.89, 8.8, 9.32], [2.53, 6.89, 10.12], [10.07, 4.52, 4.88], [8.98, 2.7, 7.23], [6.11, 2.7, 8.35], [5.96, 7.21, 8.64], [2.35, 0.1, 4.58], [9.32, 9.03, 0.22], [6.36, 4.09, 5.22], [3.91, 1.15, 6.91], [0.35, 0.63, 6.51], [9.06, 0.69, 1.19], [5.46, 7.07, 5.21], [7.21, 9.31, 5.33], [1.06, 1.79, 0.69], [6.11, 9.93, 7.77], [2.06, 9.45, 7.01], [1.4, 5.75, 3.27], [0.68, 5.04, 0.62], [2.63, 8.31, 4.55], [3.29, 1.97, 2.65], [4.75, 1.87, 4.63], [3.08, 10.07, 1.7], [4.36, 8.7, 9.99], [9.15, 5.79, 1.26], [9.77, 10.45, 8.95]], "Zr": [[1.18, 3.31, 10.05], [10.55, 1.6, 2.26], [2.43, 8.85, 0.04], [7.39, 2.08, 1.26], [5.44, 2.68, 6.42], [1.08, 10.71, 8.33], [4.77, 3.74, 0.43], [8.07, 3.19, 8.94], [10.41, 4.91, 2.79], [7.29, 7.32, 4.59], [2.29, 6.21, 1.5], [1.29, 6.64, 8.36], [3.02, 1.18, 0.78]]}}, "density": {"method": "The volume that VASP's r²SCAN+rVV10 gave after the learned potential's quench.", "known_error": "It was 4% from the measured density (root mean square) in 45 oxide glasses and dense films.", "g_per_cm3": 4.92}, "thermal_conductivity": {"method": "Calculated by the harmonic theory of Allen and Feldman, in r²SCAN+rVV10 without spin, by our plane-wave PAW DFT code. That relaxed the cell's atoms again at its volume, to 0.003 eV/Å, and found its force constants by perturbation theory, at 500 eV and Γ. They were interpolated to 4×4×4 wavevectors, with the long-ranged forces of the Born charges. A mode's diffusivity sums its couplings to the others by the heat flux, and we gave that sum's delta function a Gaussian's standard deviation of 1.2 meV, which is four spacings of the lower half of the modes. The modes have Bose–Einstein statistics, and the structure is frozen at every temperature. Anharmonicity, the long free paths of sound waves, any electrons' heat and a film's interfaces are left out.", "known_error": "It usually reads low, and it failed its check on films. For about 55 bulk oxide glasses at room temperature, it gave a median 0.8 of the measured value, and 0.65 to 1.1 for eight in ten. About a quarter of those were measured as diffusivities, which we multiplied by our own heat capacities. For 19 oxide and nitride films the median was 0.8 too, but that range was 0.5 to 1.6, and it predicted the changes between one laboratory's films no better than assuming none. In–Zn and In–Ga–Zn oxides read 0.45 to 0.75, and no oxide of Hf or Zr could be checked. Other temperatures are nearly unchecked, and the cold values can be much lower still, as Si₃N₄'s was at 100 K.", "at_300_k_w_per_m_k": 0.93, "along_x_y_and_z_at_300_k_w_per_m_k": [0.971, 0.907, 0.912], "by_temperature_w_per_m_k": {"100 K": 0.417, "150 K": 0.606, "200 K": 0.749, "250 K": 0.854, "300 K": 0.93, "400 K": 1.03, "500 K": 1.08, "600 K": 1.12}}, "dielectric_response": {"method": "Perturbation theory in r²SCAN+rVV10 by our DFT code, on a shifted 2×2×2 mesh, with the ions' part from the harmonic modes at Γ. One soft mode can dominate that part in a cell.", "known_error": "These weren't themselves checked against measurements. In 356 oxide cells both constants were a median 2% above those of a method in VASP, whose static constant erred by about 25% against measured oxides. That one was 1.6 to 1.8 times too high for five of nine films with much La or Zr, and only 0.4 to 0.6 of the four highest measured constants, those of Nb₂O₅, SrTa₂O₆, LaLuO₃ and a bismuth borate.", "electronic_dielectric_constant": 4.19, "static_dielectric_constant": 21.4, "mean_born_charges_e": {"Al": 2.84, "La": 4.2, "N": -2.79, "O": -2.37, "Zr": 4.88}}, "run_times": ["r²SCAN+rVV10 relaxation, perturbation theory with a field and Allen–Feldman sums in our DFT code (100 atoms): 464 s on 16 vCPUs (AMD EPYC)."]}